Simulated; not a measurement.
{"formula": "CuZnCr4Te8", "space_group": "F-43m", "property": "magnetic moments under pressure", "method": {"name": "r²SCAN+rVV10, from cells of slightly less and more volume with the shape and atoms relaxed, at 0 K", "program": "dft", "known_error": "In our tests of r²SCAN on three strongly magnetic metals, the net moment's fall with pressure was within 12% of the measured one in two of them, but three times too small in YFe₂, and in 29 crystals whose d ln m/d ln V was 1 or more, another meta-GGA found no magnetic order in half, and typically differed by a factor of two in the rest."}, "notes": ["The values leave out spin–orbit coupling.", "The remaining notes are on the crystal's structure and ground state.", "r²SCAN+rVV10 can give a metal moments that are too large, or that the real one lacks, and can choose the wrong order."], "structure": {"cell": {"a": 11.242}, "sites": [["Cu", "4a", 0, 0, 0], ["Zn", "4c", 0.25, 0.25, 0.25], ["Cr", "16e", 0.6267, 0.6267, 0.6267], ["Te", "16e", 0.384, 0.384, 0.384], ["Te", "16e", 0.8686, 0.8686, 0.8686]], "relaxed_in": "r²SCAN+rVV10", "starting_structure": "a guess, made by putting other elements into another crystal's structure, and relaxing or resizing it with learned potentials"}, "values": {"log_moment_slope_with_log_volume": 0.63, "hydrostatic_bulk_modulus_GPa": 62.4}, "ground_state": {"method": "r²SCAN+rVV10", "program": "dft", "energy_above_hull_meV_per_atom": 1, "magnetic_order": "ferromagnetic"}, "notes_on_the_results": {"notes": ["With 2% less and more volume (steps of 0.02 in ln V), and the shape and atoms relaxed, in the same magnetic order, the pressure changes by +1.31 and −1.19 GPa, which is a bulk modulus of 62.4 GPa.", "The integral of the spin density's size, which is 1.13 μB per atom, changes by −1.25% when squeezed and by +1.26% when stretched, so d ln m/d ln V is 0.63. The net moment changes by −0.005 and +0.004 μB per formula unit."]}, "run_times": {"this_property": ["r²SCAN+rVV10 relaxation in a fixed cell, 3 runs (14 atoms, 7×7×7 k-mesh, spin-polarised): from 21 s (2 steps) to 41 s (3 steps) on 16 vCPUs (AMD EPYC), summing to 88 s."]}}